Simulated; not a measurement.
{"formula": "CuGa2SeS3", "space_group": "P1", "property": "magnetic ground state among collinear orders", "method": {"name": "r²SCAN", "program": "dft", "known_error": "On metals with no moment on V to Ni or in an f shell in our tests, it told rightly whether a magnet has a net moment or is an antiferromagnet in 4 of 7, gave moments to 7 of 18 that have no magnetic order, and made weak magnets' moments several times too large. Its competing phases and elements may have used any of our builds. Put on one zero, their energies agreed within 0.13 meV per atom in nine of ten, but about one magnetic run in fifty ended in another state."}, "notes": ["The moments are spins alone, and a site's is that within a sphere whose radius is about 0.4 of its atom's shortest bond.", "A label such as S1 counts that element's sites, in the structure's order.", "r²SCAN can give a metal moments that are too large, or that the real one lacks, and can choose the wrong order."], "caution": "Some of these results are doubtful; see the notes after them.", "structure": {"cell": {"a": 5.355, "b": 5.391, "c": 6.327, "alpha": 113.67, "beta": 114.67, "gamma": 90.48}, "sites": [["Cu", "1a", 0, 0, 0], ["Ga", "1a", 0.5201, 0.491, 0.0096], ["Ga", "1a", 0.7782, 0.2543, 0.5176], ["Se", "1a", 0.3811, 0.8676, 0.2752], ["S", "1a", 0.1509, 0.1178, 0.7584], ["S", "1a", 0.6437, 0.6211, 0.7576], ["S", "1a", 0.9013, 0.3785, 0.2648]], "relaxed_in": "r²SCAN", "starting_structure": "a calculated one from the Open Quantum Materials Database"}, "values": {"magnetic_order": "ferromagnetic", "kind_of_order_is_decided_in_this_method": true, "net_moment_μB_per_formula_unit": 0.95, "magnetisation_T": 0.074, "site_moments_μB": {"Cu": 0.31, "Se": 0.15, "S1": 0.08, "S2": 0.1, "S3": 0.07}, "spin_polarisation_at_fermi_level_percent": -67, "list_of_orders": [{"order": "parallel spins", "energy_meV_per_magnetic_atom": 0}, {"order": "spins opposed in half of the Cu–Cu pairs at 5.35 Å, all at 5.39 Å and half at 6.33 Å", "energy_meV_per_magnetic_atom": 6.9}, {"order": "spins opposed in none of the Cu–Cu pairs at 5.35 Å, all at 5.39 Å and none at 6.33 Å", "energy_meV_per_magnetic_atom": 8.2}, {"order": "spins opposed in all of the Cu–Cu pairs at 5.35 Å, all at 5.39 Å and none at 6.33 Å", "energy_meV_per_magnetic_atom": 9.2}]}, "ground_state": {"method": "r²SCAN", "program": "dft", "energy_above_hull_meV_per_atom": 83}, "notes_on_the_results": {"notes": ["By their coarse meshes of k-points, the list's energies can be several meV off.", "The polarisation is averaged over about 0.1 eV, and is negative since it favours the minority spin.", "This is the lowest state found from ten collinear starts. The list's distances and energies, per Cu, are from rougher runs with fewer k-points, on the structure relaxed from parallel spins. With the full k-points, and relaxed only where that promised a gain, the best other state (spins opposed in none of the pairs at 5.35 Å, all at 5.39 Å and none at 6.33 Å) lies 8.7 meV per Cu higher. The list leaves out further states, from +9.7 up.", "It isn't a half-metal: the majority spin has a gap of 2.52 eV, but the Fermi level lies 0.11 eV below it."]}}